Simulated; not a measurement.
{"material": "amorphous As₈Se₉₂", "family": "infrared chalcogenide glasses", "design": {"base": "Se", "second": "As", "second_percent": 8, "third": null, "third_percent": 0, "fourth": null, "fourth_percent": 0}, "nominal_atomic_percent": {"As": 8.0, "Se": 92.0}, "method": "One cell of this glass, which learned potentials quenched from the melt and DFT then relaxed. One cell's values scatter about the glass's. The melts were cooled under a load, which was chosen to bring six trial glasses near their measured densities. So fast a quench leaves more disorder than a real glass has, and the composition may really crystallise or unmix. VASP then calculated the cells in r²SCAN+rVV10 at one k-point, without spin. A learned potential proposes how the ions follow a strain or a field, and directions in which it slides are pinned. That can leave one cell's modulus a fifth too high. The moduli are Voigt's averages, an upper bound. Neighbours are counted within 0.4 Å of the sum of their covalent radii but not across four-membered rings, and their means are over the atoms. The mean bond length averages each kind of bond's median. The formation energy is from the elements' crystals and molecules, with no correction. The electrons' responses are plain r²SCAN's. The spectrum is of independent electrons on a finer mesh, with the empty bands raised by HSE06's shift. Tauc's line is fitted where α is 100,000 to 400,000 per cm. The index is at 1550 nm, from that spectrum alone. The index leaves out the defects' absorption, below the Tauc gap or under 0.25 eV in r²SCAN. A nearly gapless cell's index can be a fifth from the others'.", "check_against_measurements": {"summary": "Against measurements on chalcogenide films and glasses, this method's mean error, and its root-mean-square error in a change, were: density 3% low and 4% (32 cases, and 1 with no value); Young's modulus 14% low and 20% (32 cases); index 7% high and 11% (18 cases); dielectric constant κ 4% high and 24% (8 cases, and 2 with no value); Tauc gap 22% low and 29% (27 cases). Over amorphous materials of all sorts, they were 1% high and 2% for 50 bond lengths, and 1% high and 13% for 53 coordination numbers. Between like materials the Tauc gap did no better than predicting no change. There were too few cases to judge dielectric constant κ. No formation energy or thermal conductivity was compared.", "properties": {"density": {"bar": "met", "least_change_taken_as_resolved": "10%"}, "Young's modulus": {"bar": "missed, with an error in a change of 20%, against a bar of 13% and 44% for predicting no change", "least_change_taken_as_resolved": "22%"}, "refractive index": {"bar": "missed, with an error in a change of 11%, against a bar of 3.5% and 22% for predicting no change", "least_change_taken_as_resolved": "13%"}, "mean bond length": {"bar": "missed, with an error in a change of 2.7% among films, against a bar of 2% and 22% for predicting no change", "least_change_taken_as_resolved": "4%"}, "mean coordination number": {"bar": "missed, with an error in a change of 13% (15% among films), against a bar of 10% and 69% for predicting no change", "least_change_taken_as_resolved": "17%"}}, "failed": {"Tauc gap, between like materials": "an error in a change of 29%, against a bar of 9% and 24% for predicting no change"}}, "atoms_in_the_cell": {"As": 8, "Se": 92}, "density_g_per_cm3": 4.168, "youngs_modulus_gpa": 10.443, "mean_coordination": 2.1, "mean_bond_length_angstrom": 2.374, "formation_energy_ev_per_atom": 0.069, "static_dielectric_constant": 10.98, "refractive_index": 2.666, "tauc_gap_ev": 1.376, "bulk_modulus_gpa": 10.178, "shear_modulus_gpa": 3.929, "electronic_dielectric_constant": 7.022, "hse06_gap_between_levels_at_gamma_ev": 1.744, "failures": [], "structure_from_the_learned_potential": {"cubic_cell_side_angstrom": 14.625, "positions_angstrom": {"As": [[1.408, 7.083, 10.958], [10.914, 3.294, 4.214], [3.779, 7.64, 5.133], [14.453, 10.71, 8.784], [5.739, 9.946, 13.659], [2.581, 10.972, 4.36], [0.432, 3.923, 9.934], [3.553, 13.469, 6.762]], "Se": [[14.069, 3.087, 7.859], [7.141, 8.088, 13.041], [0.75, 6.499, 1.367], [5.723, 2.184, 10.572], [1.853, 9.497, 7.96], [11.632, 6.855, 14.482], [4.688, 4.998, 0.626], [8.049, 10.328, 5.144], [9.342, 7.582, 10.061], [14.5, 1.984, 2.078], [8.587, 8.425, 1.77], [4.482, 7.135, 1.457], [13.016, 7.093, 9.189], [13.835, 11.721, 6.682], [14.409, 11.992, 13.298], [13.83, 8.549, 4.661], [2.89, 11.339, 0.705], [9.053, 12.285, 5.943], [10.791, 2.696, 1.877], [2.044, 5.542, 12.652], [12.749, 8.44, 12.902], [10.878, 11.277, 0.745], [8.49, 4.855, 14.489], [2.505, 0.73, 11.642], [4.554, 11.636, 5.565], [4.049, 10.36, 2.46], [0.058, 10.233, 11.843], [12.587, 5.057, 4.149], [9.906, 2.605, 7.161], [8.722, 5.858, 4.536], [13.562, 0.918, 8.563], [9.769, 10.305, 2.586], [7.147, 8.098, 10.623], [13.831, 6.233, 7.217], [8.362, 8.788, 6.904], [10.989, 9.888, 12.341], [10.636, 9.566, 10.046], [11.762, 1.477, 10.997], [12.26, 12.904, 12.779], [9.492, 2.134, 11.552], [1.892, 5.659, 9.056], [3.378, 9.485, 13.164], [6.823, 12.809, 8.27], [8.529, 14.073, 1.25], [7.06, 4.219, 3.964], [12.6, 0.63, 12.978], [2.706, 3.859, 1.481], [8.679, 13.534, 11.412], [8.116, 14.451, 9.159], [14.543, 14.351, 1.256], [11.691, 5.899, 6.15], [12.547, 9.783, 6.13], [4.38, 13.157, 0.07], [3.41, 2.611, 10.547], [2.869, 2.891, 6.934], [10.666, 4.945, 13.5], [2.785, 3.774, 4.732], [13.189, 9.241, 2.443], [8.326, 1.253, 6.165], [13.271, 5.288, 10.78], [6.453, 2.583, 12.722], [11.096, 12.505, 4.692], [4.575, 13.215, 8.931], [8.001, 2.087, 3.906], [8.024, 11.348, 11.149], [0.837, 14.201, 7.908], [6.87, 4.977, 12.853], [2.031, 5.992, 4.916], [4.995, 14.147, 2.073], [0.653, 8.854, 1.516], [5.723, 11.31, 11.69], [14.349, 13.154, 3.243], [9.865, 6.651, 2.635], [9.578, 4.186, 10.403], [12.899, 3.21, 0.945], [1.994, 13.263, 3.911], [12.138, 1.364, 5.034], [5.542, 7.115, 3.585], [5.049, 6.729, 6.969], [5.11, 2.22, 7.02], [0.81, 12.693, 9.726], [8.378, 3.963, 8.441], [3.705, 8.126, 11.077], [3.214, 1.802, 0.538], [10.953, 14.509, 3.55], [3.527, 9.995, 9.476], [8.987, 12.333, 14.396], [6.153, 8.688, 7.692], [5.043, 0.349, 5.602], [14.617, 5.935, 13.858], [6.979, 13.096, 2.728], [1.47, 1.588, 13.523]]}}, "structure_relaxed_by_dft": {"cubic_cell_side_angstrom": 14.632, "positions_angstrom": {"As": [[1.326, 7.259, 10.997], [10.845, 3.129, 4.295], [3.645, 7.724, 5.275], [14.242, 11.388, 8.996], [5.559, 10.149, 13.701], [2.243, 11.262, 4.432], [0.842, 3.958, 9.619], [3.524, 13.594, 6.902]], "Se": [[14.436, 3.51, 7.462], [6.684, 8.069, 13.249], [1.043, 6.7, 1.201], [5.827, 1.413, 10.852], [1.085, 9.477, 8.383], [11.613, 6.792, 14.364], [4.973, 5.669, 0.52], [7.795, 10.151, 4.983], [9.006, 7.246, 10.372], [0.071, 2.532, 2.44], [8.485, 8.28, 1.76], [4.509, 7.624, 1.685], [12.631, 6.47, 9.815], [14.208, 12.025, 6.319], [0.358, 12.351, 13.03], [14.118, 8.479, 4.735], [2.763, 11.372, 0.971], [8.635, 12.261, 5.604], [10.935, 2.706, 1.896], [2.167, 5.604, 12.51], [12.616, 8.278, 12.816], [11.002, 10.938, 0.833], [8.457, 4.961, 14.119], [2.29, 0.872, 11.893], [3.911, 11.324, 6.186], [4.065, 10.731, 2.774], [0.109, 10.638, 11.469], [12.51, 4.895, 4.479], [9.969, 2.31, 7.119], [8.681, 5.682, 4.426], [13.639, 1.472, 8.224], [9.741, 10.077, 2.642], [6.797, 7.876, 10.858], [13.153, 6.691, 7.576], [8.171, 8.744, 6.841], [10.946, 9.789, 12.175], [10.358, 9.147, 9.992], [11.537, 0.638, 10.802], [12.886, 13.222, 13.609], [9.588, 1.797, 11.447], [1.838, 6.078, 8.968], [3.151, 9.736, 13.356], [6.821, 12.71, 8.091], [8.695, 13.822, 0.865], [6.981, 4.059, 4.066], [12.901, 0.758, 12.707], [3.269, 4.256, 1.566], [8.937, 12.933, 11.151], [8.28, 14.161, 9.04], [0.076, 0.336, 1.528], [11.324, 5.96, 6.24], [13.021, 9.992, 6.12], [4.065, 13.256, 0.028], [3.631, 2.25, 10.539], [3.169, 2.915, 7.014], [10.771, 4.82, 13.394], [3.116, 3.88, 4.805], [13.191, 8.943, 2.575], [8.368, 1.006, 6.054], [13.443, 4.432, 10.804], [6.463, 2.243, 12.914], [10.92, 12.353, 4.841], [4.694, 13.353, 8.984], [7.975, 1.954, 3.848], [7.821, 10.961, 10.873], [0.854, 0.022, 7.641], [6.921, 4.548, 12.446], [2.029, 5.917, 5.032], [5.112, 14.167, 1.864], [0.462, 8.987, 1.238], [5.567, 11.275, 11.579], [14.431, 13.661, 3.445], [9.675, 6.36, 2.4], [9.85, 3.852, 10.282], [13.021, 3.575, 1.214], [2.123, 13.605, 4.004], [12.09, 1.129, 5.031], [5.479, 7.223, 3.832], [4.948, 6.852, 7.125], [5.34, 2.064, 6.931], [1.034, 13.257, 9.517], [8.485, 3.703, 8.421], [3.47, 8.509, 11.122], [3.418, 2.199, 0.567], [11.139, 14.226, 3.466], [3.139, 10.057, 9.291], [9.267, 11.965, 14.217], [6.05, 8.787, 7.84], [5.112, 0.18, 5.524], [0.227, 5.784, 13.842], [7.053, 12.932, 2.306], [1.565, 2.198, 13.654]]}}, "run_times": ["melt and quench on a learned NEP in LAMMPS, and an anneal on PET-MAD-S 1.6, 6 runs (100 atoms): 980 to 1,199 s each on 4 vCPUs (AMD EPYC, Intel Xeon).", "r²SCAN+rVV10 relaxation in VASP, 6 runs (100 atoms): 389 to 2,600 s each on 16 vCPUs (AMD EPYC, Intel Xeon).", "r²SCAN response to a field in VASP, 4 runs (100 atoms): 1,420 to 2,636 s each on 16 vCPUs (AMD EPYC, Intel Xeon).", "r²SCAN+rVV10 force constants in VASP, 4 runs (100 atoms): 351 to 512 s each on 16 vCPUs (AMD EPYC).", "r²SCAN+rVV10 elastic constants in VASP, 6 runs (100 atoms): 729 to 1,267 s each on 16 vCPUs (AMD EPYC).", "HSE06 levels in VASP, 4 runs (100 atoms): 146 to 219 s each on 16 vCPUs (AMD EPYC).", "r²SCAN optical spectrum in VASP, 4 runs (100 atoms): 452 to 950 s each on 16 vCPUs (AMD EPYC, Intel Xeon)."]}